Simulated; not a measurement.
{"formula": "ZnSe", "space_group": "P6_3mc", "property": "point defect", "of": {"defect": "Li on Zn's site"}, "method": {"name": "HSE06 supercell at one k-point, with the atoms held where r²SCAN left them after a search in PBEsol, and corrected for its size", "program": "VASP 6.6.1, with our DFT code for the band gap and the permittivities, and pydefect 0.10.1 for the correction", "known_error": "Only two deep acceptors' levels were checked, which were 0.06 and 0.13 eV deeper than measured."}, "notes": ["Charges from +1 to −1 were calculated, in a supercell of 48 atoms whose images lie 10.4 Å apart. There, at one mean-value k-point, away from Γ, VASP relaxed seven defect structures with PBEsol, and then, with r²SCAN, the best at each charge that the defect held. A relaxation stops, often at its first step in the second functional, once it is predicted to gain under 4 meV more in the first or 8 meV in the second, and that gain is counted. One that runs out of steps may have up to 50 meV left. The size correction (after Kumagai and Oba) uses a static permittivity of 9.1 to 9.6 by axis.", "Only the nearest neighbours are listed, so longer bonds may be left out.", "The remaining notes are on the crystal's structure and ground state.", "The gap in r²SCAN is typically 20 to 30% too narrow, by our tests."], "caution": "Some of these results are doubtful; see the notes after them.", "values": {"host_band_gap_eV": 2.46, "stable_charges": [0, -1], "transition_levels": [{"charges": "0/-1", "above_valence_band_eV": 0.11, "below_conduction_band_eV": 2.35, "kind": "shallow acceptor"}]}, "measured": ["Measured on ZnSe (F-43m): defect level above the valence band 114 meV (for Li, acceptor, cation site).", "Measured on ZnSe (F-43m): defect level above the valence band 110 meV (for Li, acceptor, ion-implanted, photoluminescence).", "Measured on ZnSe (F-43m): defect level above the valence band 114 meV (for Li, acceptor).", "Measured on ZnSe (F-43m): defect level above the valence band 114 meV, or 0.114 eV (for Li, acceptor, cation site).", "Measured on ZnSe (F-43m): defect level above the valence band 114 meV, or 0.114 eV (for Li, acceptor)."], "structure": {"cell": {"a": 4, "c": 6.57}, "sites": [["Zn", "2b", "1/3", "2/3", 0], ["Se", "2b", "1/3", "2/3", 0.374]], "relaxed_in": "r²SCAN", "starting_structure": "a measured one from the Crystallography Open Database"}, "ground_state": {"method": "r²SCAN", "program": "our DFT code", "energy_above_hull_meV_per_atom": 0, "magnetic_order": "none"}, "notes_on_the_results": {"notes": ["VASP then ran HSE06 on three of the defect's structures and on the perfect cell, with the atoms held. Those are the states that were stable in r²SCAN or might become so, and the hybrid hasn't tested any other charge. The valence-band top is the perfect cell's highest level, moved by r²SCAN's step from its k-point to the true top, and the gap of 2.5 eV is HSE06's by our DFT code.", "As the Fermi level rises through the gap, the defect's charge goes from 0 to −1. (0/−1) is shallow: no deeper state of its hole was found, and a hydrogen-like model with a calculated band mass of 0.67 free-electron masses binds it by roughly 0.11 eV. No positive state was found to be stable in the gap (though the crossing (+1/−1) lies only 0.03 eV inside the valence band).", "Counting from the valence-band top, the study from r²SCAN's energies, in the same gap, has (0/−1) shallow, about 0.11 eV from the valence-band top by a hydrogen-like model.", "At a charge of −1, it has 4 Se at 2.48 Å, where Zn had 4 Se at 2.45 Å.", "In HSE06 some of the charge is in a band at a charge of 0, so that state is left out.", "These further numbers aren't settled. A state at a charge of 0 isn't counted, since some of the charge is in a band. If it is counted, then by HSE06's own states, at +1, 0 and −1, (0/−1) lies 0.14 eV above the valence-band top. The energy of so spread a hole depends on the cell. At its one k-point, the perfect crystal's highest filled level lies 0.22 eV below the valence-band top, and the hole gains up to 0.12 eV by exchange with itself.", "A shallow level's depth isn't the hybrid's own, since the model takes its mass and permittivity from the study in r²SCAN. HSE06 often makes so wide a gap too narrow, by a few tenths of an eV or, in the widest, by over 2 eV, so levels may lie further from one edge or both than is given, and one just inside the true gap may be missed.", "Another form of this crystal is 4 meV per atom lower, so this one may be unstable to a distortion that this supercell can't hold."]}, "run_times": {"this_property": ["Our DFT code, r²SCAN single point (4 atoms, 144 k-points): 6 s on 4 vCPUs (AMD EPYC).", "Our DFT code, HSE06 single point (4 atoms, 144 k-points): 9 s on 16 vCPUs (AMD EPYC).", "Our DFT code, r²SCAN single point with band energies (4 atoms, 245 k-points, bands at 4 k-points): 7 s on 4 vCPUs (AMD EPYC).", "Our DFT code, r²SCAN DFPT Γ-point phonons, permittivity and Born charges with their ground state (4 atoms, 196 k-points, further k-points of its own for the field's response): 37 s on 4 vCPUs (AMD EPYC).", "pydefect, finite-size charge corrections, 8 runs: 2 to 3 s each on 4 vCPUs, summing to 17 s.", "Its runs, timed or not, include those on the perfect crystal, and the semilocal search for the defect's structures."]}}